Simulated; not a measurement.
{"formula": "NiAuZn", "space_group": "P2_1/m", "property": "relaxed structure and formation energy", "method": {"name": "r²SCAN", "program": "our DFT code", "known_error": "On alloys and other crystals with few anions or none in our tests, it missed measured formation enthalpies by 0.05 eV per atom and volumes by 1.5% on average. Its competing phases and elements may have used any of our builds. Put on one zero, their energies agreed within 0.13 meV per atom in nine of ten, but about one magnetic run in fifty ended in another state."}, "notes": ["A learned potential took the relaxation's first steps, and DFT finished it. No distortion of lower symmetry was looked for, except any that an order of spins or orbitals brings, so the crystal may be unstable against one.", "The values with spin–orbit coupling rest on a further run, with no atom moved. All the others leave it out. In our tests on six compounds, our DFT code and VASP differed by 0.01 eV per atom on average in the coupling's effect on the formation energy.", "The hull is built from a list of measured and predicted phases of these elements, in the same method. Most of those were relaxed by a learned potential and then loosely by DFT, which in a few left the potential's cell as it was.", "In our tests the cohesive energies of 22 transition metals missed by 0.4 eV per atom on average, and a compound carries its elements' errors in proportion.", "The states at the Fermi level are averaged over about 0.1 eV.", "The formation energy is relative to ferromagnetic fcc Ni, fcc Au and hcp Zn.", "Our list of phases has no other structure of this formula, so none was compared."], "values": {"formation_energy_eV_per_atom": -0.144, "energy_above_hull_meV_per_atom": 36, "cohesive_energy_eV_per_atom": 3.33, "band_gap_eV": 0.0, "states_at_fermi_level_per_eV_per_atom": 0.42, "unenhanced_sommerfeld_coefficient_mJ_per_K2_per_mol_of_atoms": 1.0, "density_g_per_cm3": 12.84, "volume_Å3_per_atom": 13.83, "magnetic_order": "none", "formation_energy_with_spin_orbit_eV_per_atom": -0.156, "band_gap_with_spin_orbit_eV": 0.0, "states_at_fermi_level_with_spin_orbit_per_eV_per_atom": 0.43, "dimensions_of_bonding": 3, "is_polar": false, "nearest_neighbours_Å": {"Ni–Zn": 2.48, "Ni–Au": 2.64}, "neighbours": {"Ni": "4 Zn (2 at 2.48 and 2 at 2.56 Å), 4 Au (2 at 2.64 and 2 at 2.66 Å) and 4 Ni at 2.69 Å [cuboctahedron]", "Au": "4 Ni (2 at 2.64 and 2 at 2.66 Å), 6 Zn at 2.69 to 2.93 Å and 2 Au at 2.83 Å [cuboctahedron]", "Zn": "4 Ni (2 at 2.48 and 2 at 2.56 Å), 6 Au at 2.69 to 2.93 Å and 2 Zn at 3.11 Å"}, "lowest_mixture_of_other_formulas": [{"formula": "Au3Zn", "space_group": "Cmce", "share_of_atoms": 0.444, "formation_energy_eV_per_atom": -0.149, "structure_is_from": "the Materials Project"}, {"formula": "NiZn", "space_group": "P4/mmm", "share_of_atoms": 0.444, "formation_energy_eV_per_atom": -0.254, "structure_is_from": "the Materials Project"}, {"formula": "Ni", "share_of_atoms": 0.111}], "energy_above_that_mixture_meV_per_atom": 36}, "structure": {"cell": {"a": 3.733, "b": 3.873, "c": 6.03, "beta": 107.82}, "sites": [["Ni", "2e", 0.2479, 0.25, 0.496], ["Au", "2e", 0.9082, 0.25, 0.8208], ["Zn", "2e", 0.6071, 0.25, 0.2115]], "relaxed_in": "r²SCAN", "before_relaxation": {"source": "a calculated one from the Alexandria database", "space_group": "P2_1/m", "cell": {"a": 3.809, "b": 3.908, "c": 6.06, "beta": 105.79}, "sites": [["Ni", "2e", 0.2475, 0.25, 0.4967], ["Au", "2e", 0.8873, 0.25, 0.8207], ["Zn", "2e", 0.6225, 0.25, 0.2134]]}}, "notes_on_the_results": {"notes": ["The crystal's structure is within 0.1 Å of space group Cmcm.", "No lower state came from starting with parallel or opposed spins."]}, "run_times": {"relaxation_and_ground_state": ["The learned potential PET-OMat, first guess at the structure, which DFT may not use (6 atoms): 9 s on 4 vCPUs (AMD EPYC).", "Our DFT code, r²SCAN single point, 9 runs (6 atoms): from 10 s (96 k-points, spin-polarised) to 24 s (400 k-points, spin-polarised, light settings) on 4 vCPUs (AMD EPYC), summing to 2.2 min.", "Our DFT code, r²SCAN single point, 4 runs (12 atoms, spin-polarised, light settings): from 12 s to 19 s (both of those: 200 k-points) on 16 vCPUs (AMD EPYC), summing to 59 s.", "Our DFT code, r²SCAN relaxation, 3 runs (6 atoms): from 14 s (440 k-points, 7 steps) to 29 s (1,078 k-points, 10 steps) on 16 vCPUs (AMD EPYC), summing to 60 s.", "Our DFT code, r²SCAN single point with band energies (6 atoms, 540 k-points, bands at 638 k-points): 11 s on 16 vCPUs (AMD EPYC).", "Our DFT code, r²SCAN single point with density of states (6 atoms, 216 k-points, 1,728-point k-mesh for the density of states): 13 s on 16 vCPUs (AMD EPYC).", "Our DFT code, r²SCAN+SOC single point with density of states (6 atoms, 216 k-points, 1,728-point k-mesh for the density of states): 25 s on 16 vCPUs (AMD EPYC).", "Together these used 54 vCPU-minutes."]}}